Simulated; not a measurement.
{"material": "amorphous SiO₂/largely crystalline HfO₂ with an oxide layer of 50% Ca and 50% Sc", "family": "dipole layers between amorphous silica and largely crystalline hafnia", "design": {"dopant": "Sc", "codopant": "Ca", "share": 50}, "added_cations_1e14_per_cm2": {"Ca": 3.63, "Sc": 3.63}, "method": "Learned potentials made this structure. NEP89 quenched the two films, and PET-MAD relaxed them, and then, with every mass set to 25 u, melted the middle of the stack at 5000 K, held it at 3200 K for 4.5 ps, cooled it to 1400 K in 9 ps and then to 100 K, and relaxed it. r²SCAN at 500 eV (PAW, Γ point, dipole correction) then relaxed it for up to 12 steps, towards 0.12 eV/Å. Atoms tagged 0 stayed where the potentials put them, and those tagged 2 moved as one body. The undoped stacks' and crystalline oxides' values were calculated beforehand in the DFT code, with the same PAW files. A threshold shift is the vacuum step of a blank, which is the same stack with a layer of HfO₂, less this stack's.", "check_against_measurements": "This method missed its check: for six elements, differences between mean shifts were 0.32 V off, where 0.25 was allowed and predicting no change gives 0.44. That supports a large change's direction, and not its size. The other quantities are unchecked. No measured shift was compared for Ca. Measured with Sc alone, in other stacks: −0.05 V for a whole film of its oxide, with fixed charge taken out (Adachi et al., ECS Transactions 11(4), 157, 2007).", "limits": "There is no silicon channel, gate metal or fixed charge, and the layer was put at the interface by hand. The potentials have no explicit long-range electrostatics. PET-MAD's energies favour large dipoles more than r²SCAN's do, so it probably exaggerates differences between layers. The slab's free faces can set its gap. The melt's height is fixed by an assumed volume for each oxide, which the added thickness mostly repeats.", "note": "This is one small glass. Its step scatters from glass to glass by 0.6 to 1.2 V, depending on the layer, so only the mean of many is a prediction. A state's shares are as the DFT code divides it among the atoms, and another division would give other shares.", "zero_of_the_shifts": "The blank only adds HfO₂ to HfO₂, which should shift nothing, yet its vacuum step lies 0.26 ± 0.05 V from that of the stack with no layer, for an unknown cause. So the zero of these shifts is unsure by about that much, and those from the blank were mostly more negative than the measured ones.", "threshold_shift_of_all_cells_V": {"mean": -0.496, "standard_error": 0.076, "cells": 128, "mean_from_the_stack_with_no_layer": -0.231}, "r2SCAN": {"vacuum_step_hafnia_less_silica_eV": -0.685, "slab_gap_eV": 4.371, "highest_filled_state_shares": {"Si": 0.0, "O": 0.94, "Hf": 0.03, "Ca": 0.01, "Sc": 0.01}, "lowest_empty_state_shares": {"Si": 0.05, "O": 0.45, "Hf": 0.08, "Ca": 0.06, "Sc": 0.36}, "threshold_shift_V": -0.916, "largest_force_left_eV_per_angstrom": 0.437, "dopants": {"Ca": {"effective_coordination_number": 4.87, "oxygen_bond_angstrom": 2.359, "share_of_its_oxygens_on_Si": 0.44, "share_of_its_oxygens_on_Hf": 0.5}, "Sc": {"effective_coordination_number": 4.26, "oxygen_bond_angstrom": 2.041, "share_of_its_oxygens_on_Si": 0.47, "share_of_its_oxygens_on_Hf": 0.47}}, "Si_O_Si_bridges": 42, "oxygens_on_one_Si": 12, "O_O_bonds": 0}, "structure_from_the_learned_potentials": {"cell_angstrom": [10.5, 10.5, 29.0], "elements": "Si Si Si Si O Si O O O O O O O O Si O Si O O O O Si Si O Si O Si Si O Si O Si O O Si O O Si Si O Si O O O Si O Si O O O O O O O O Si O O O Si O O O O O O Si O O O Si O O O O Hf Hf Hf O O Hf O Hf O Hf O O Hf O O Hf Hf O O Hf Hf O O Hf Hf O O O O Hf O O Hf O Hf O O Hf O O O O O O O Hf O O O O Hf Hf O O O O O Hf Hf O O O O O O O O Hf Hf Ca O O Sc Sc Sc O Sc O O O Ca O O Ca O O Ca", "tags": "101101010100101010011001100100000010100100011100110111110010110101011110122222222111122111122121111111221112212121212212111211212211122212122222111111111111111111", "positions_angstrom": [[5.3, 0.202, 11.963], [0.029, 0.477, 6.416], [2.316, 6.994, 15.836], [1.487, 9.293, 11.195], [0.359, 4.674, 5.777], [9.552, 2.955, 11.449], [9.82, 3.483, 7.799], [9.402, 1.314, 11.772], [0.684, 6.24, 7.987], [6.83, 0.768, 11.74], [0.181, 1.954, 5.765], [3.672, 9.9, 8.069], [9.533, 7.645, 10.093], [10.15, 7.222, 5.788], [3.166, 2.855, 9.133], [7.643, 7.976, 5.866], [10.196, 6.368, 9.288], [6.54, 6.491, 7.664], [8.519, 3.264, 5.496], [4.037, 2.935, 10.512], [0.49, 8.269, 12.086], [5.299, 6.483, 8.676], [2.772, 0.63, 7.467], [3.535, 5.913, 15.836], [8.266, 0.244, 11.254], [7.267, 3.893, 7.719], [9.726, 9.904, 8.937], [1.58, 4.525, 10.679], [4.418, 3.445, 8.168], [9.18, 8.419, 6.293], [9.658, 9.838, 5.617], [4.358, 3.107, 6.598], [4.987, 6.878, 5.586], [2.139, 1.494, 8.695], [9.813, 6.451, 16.421], [1.559, 10.446, 6.625], [5.41, 4.319, 12.377], [0.732, 6.16, 6.357], [6.57, 6.749, 6.076], [5.107, 8.0, 9.298], [3.713, 6.039, 6.248], [9.44, 8.628, 7.912], [3.912, 6.239, 7.852], [4.452, 1.108, 12.972], [4.044, 9.209, 9.525], [2.934, 4.976, 11.471], [8.556, 4.02, 8.674], [9.779, 0.637, 7.861], [5.375, 9.295, 12.827], [8.688, 6.972, 12.709], [2.232, 6.563, 5.855], [2.111, 10.112, 12.418], [5.246, 5.426, 9.945], [8.556, 9.295, 11.957], [8.624, 3.273, 10.133], [9.452, 7.904, 11.682], [7.074, 5.351, 5.426], [8.817, 5.601, 8.997], [9.03, 3.525, 12.859], [9.993, 3.36, 6.188], [0.585, 5.776, 10.508], [2.688, 8.653, 10.279], [3.708, 4.437, 5.9], [0.458, 9.893, 10.015], [3.584, 1.677, 6.509], [0.627, 3.334, 11.29], [7.146, 3.866, 6.094], [2.038, 4.009, 9.212], [4.703, 10.358, 10.476], [8.365, 10.371, 9.706], [4.497, 4.457, 11.085], [5.812, 2.971, 5.864], [0.665, 2.785, 20.005], [0.644, 6.717, 23.522], [7.647, 6.716, 23.514], [4.147, 0.098, 22.044], [5.896, 2.762, 23.144], [7.646, 0.099, 22.046], [5.896, 4.233, 21.752], [9.398, 6.761, 21.559], [9.395, 2.762, 23.151], [9.72, 8.037, 16.775], [2.09, 1.366, 16.088], [6.194, 3.026, 18.003], [0.585, 9.504, 17.898], [5.897, 6.76, 21.559], [9.397, 4.233, 21.76], [4.248, 4.078, 17.574], [0.581, 7.968, 19.274], [4.249, 8.017, 19.035], [4.227, 9.438, 17.488], [7.647, 5.347, 22.041], [7.642, 3.91, 23.572], [0.671, 5.545, 19.974], [0.647, 5.349, 22.047], [7.589, 3.967, 16.847], [3.919, 2.78, 19.081], [5.499, 8.331, 16.463], [0.55, 4.068, 18.533], [2.335, 1.506, 19.471], [2.312, 7.827, 17.284], [3.612, 10.489, 15.638], [2.393, 1.513, 21.562], [2.395, 9.486, 21.76], [9.455, 1.486, 19.413], [0.643, 0.223, 19.847], [9.407, 0.071, 17.988], [0.644, 0.1, 22.047], [5.898, 1.51, 21.561], [5.948, 6.768, 19.401], [2.392, 6.764, 21.563], [9.153, 3.155, 18.263], [4.146, 5.348, 22.043], [4.176, 5.631, 19.926], [4.148, 6.714, 23.517], [7.68, 5.615, 19.954], [9.395, 9.484, 21.755], [4.147, 3.907, 23.57], [4.096, 0.386, 19.968], [5.897, 9.482, 21.755], [5.724, 1.503, 19.339], [8.326, 2.692, 15.596], [6.087, 4.361, 15.509], [0.646, 1.467, 23.522], [0.91, 2.202, 14.731], [9.277, 6.918, 19.492], [2.396, 2.761, 23.147], [7.598, 0.843, 19.9], [7.645, 9.158, 23.572], [0.643, 9.159, 23.572], [7.64, 7.952, 18.94], [9.795, 5.691, 17.878], [2.487, 6.732, 19.31], [2.395, 8.012, 23.148], [4.147, 9.156, 23.571], [0.646, 3.91, 23.574], [5.808, 5.642, 17.729], [7.646, 1.467, 23.521], [2.428, 0.045, 17.969], [4.145, 1.465, 23.516], [2.396, 4.234, 21.758], [9.396, 1.513, 21.565], [5.896, 8.01, 23.144], [9.395, 8.011, 23.145], [0.037, 8.824, 14.533], [0.787, 10.264, 15.987], [5.738, 0.147, 17.881], [7.187, 8.475, 13.534], [3.52, 9.672, 13.834], [5.484, 6.44, 15.779], [0.775, 6.318, 15.661], [9.567, 2.086, 14.279], [1.456, 2.401, 17.705], [8.567, 5.681, 15.731], [2.45, 8.065, 14.623], [4.688, 3.054, 14.131], [8.286, 9.474, 14.756], [6.283, 6.879, 14.099], [7.46, 5.111, 13.519], [3.634, 2.87, 16.14], [2.39, 5.058, 18.103], [7.65, 9.429, 17.002]]}, "structure_after_r2SCAN": {"cell_angstrom": [10.5, 10.5, 29.0], "elements": "Si Si Si Si O Si O O O O O O O O Si O Si O O O O Si Si O Si O Si Si O Si O Si O O Si O O Si Si O Si O O O Si O Si O O O O O O O O Si O O O Si O O O O O O Si O O O Si O O O O Hf Hf Hf O O Hf O Hf O Hf O O Hf O O Hf Hf O O Hf Hf O O Hf Hf O O O O Hf O O Hf O Hf O O Hf O O O O O O O Hf O O O O Hf Hf O O O O O Hf Hf O O O O O O O O Hf Hf Ca O O Sc Sc Sc O Sc O O O Ca O O Ca O O Ca", "tags": "101101010100101010011001100100000010100100011100110111110010110101011110122222222111122111122121111111221112212121212212111211212211122212122222111111111111111111", "positions_angstrom": [[5.297, 0.231, 11.854], [0.029, 0.477, 6.416], [1.946, 7.292, 15.678], [1.519, 9.338, 11.14], [0.359, 4.674, 5.777], [9.444, 3.001, 11.481], [9.82, 3.483, 7.799], [9.402, 1.348, 11.716], [0.684, 6.24, 7.987], [6.848, 0.753, 11.677], [0.181, 1.954, 5.765], [3.672, 9.9, 8.069], [9.503, 7.664, 10.067], [10.15, 7.222, 5.788], [3.155, 2.862, 9.147], [7.643, 7.976, 5.866], [10.19, 6.384, 9.278], [6.54, 6.491, 7.664], [8.519, 3.264, 5.496], [4.034, 2.945, 10.517], [0.551, 8.283, 12.001], [5.299, 6.483, 8.676], [2.772, 0.63, 7.467], [3.171, 6.226, 15.677], [8.3, 0.274, 11.209], [7.267, 3.893, 7.719], [9.726, 9.904, 8.937], [1.53, 4.547, 10.721], [4.418, 3.445, 8.168], [9.18, 8.419, 6.293], [9.658, 9.838, 5.617], [4.358, 3.107, 6.598], [4.987, 6.878, 5.586], [2.139, 1.494, 8.695], [9.392, 6.72, 16.046], [1.559, 10.446, 6.625], [5.364, 4.355, 12.395], [0.732, 6.16, 6.357], [6.57, 6.749, 6.076], [5.128, 8.008, 9.282], [3.713, 6.039, 6.248], [9.44, 8.628, 7.912], [3.912, 6.239, 7.852], [4.486, 1.136, 12.877], [4.067, 9.216, 9.499], [2.905, 4.991, 11.471], [8.556, 4.02, 8.674], [9.779, 0.637, 7.861], [5.348, 9.309, 12.681], [8.728, 7.061, 12.715], [2.232, 6.563, 5.855], [2.094, 10.235, 12.319], [5.229, 5.438, 9.954], [8.674, 9.357, 11.947], [8.589, 3.253, 10.098], [9.506, 7.922, 11.651], [7.074, 5.351, 5.426], [8.817, 5.601, 8.997], [8.642, 3.51, 12.756], [9.993, 3.36, 6.188], [0.591, 5.834, 10.497], [2.728, 8.666, 10.266], [3.708, 4.437, 5.9], [0.483, 9.906, 9.961], [3.584, 1.677, 6.509], [0.505, 3.458, 11.386], [7.146, 3.866, 6.094], [1.99, 3.973, 9.269], [4.727, 10.423, 10.365], [8.35, 10.341, 9.679], [4.458, 4.47, 11.098], [5.812, 2.971, 5.864], [0.203, 3.287, 19.687], [0.192, 7.244, 23.229], [7.195, 7.244, 23.222], [3.695, 0.625, 21.751], [5.444, 3.29, 22.852], [7.194, 0.627, 21.753], [5.444, 4.76, 21.459], [8.947, 7.289, 21.266], [8.944, 3.289, 22.858], [9.083, 8.309, 16.094], [1.599, 1.807, 15.764], [5.754, 3.516, 17.773], [0.223, 10.011, 17.698], [5.446, 7.288, 21.266], [8.945, 4.76, 21.468], [3.861, 4.535, 17.103], [0.026, 8.455, 18.94], [3.888, 8.552, 18.698], [3.794, 9.94, 17.188], [7.195, 5.875, 21.749], [7.19, 4.437, 23.279], [0.263, 6.034, 19.667], [0.195, 5.877, 21.754], [7.199, 4.152, 16.507], [3.474, 3.253, 18.693], [4.854, 8.908, 15.833], [0.124, 4.548, 18.21], [1.928, 2.043, 19.173], [1.878, 8.174, 17.09], [3.19, 11.008, 15.359], [1.941, 2.041, 21.269], [1.943, 10.013, 21.468], [9.026, 1.948, 19.108], [0.214, 0.727, 19.54], [8.999, 0.528, 17.661], [0.192, 0.627, 21.755], [5.446, 2.037, 21.269], [5.495, 7.289, 19.131], [1.941, 7.291, 21.271], [8.733, 3.554, 17.86], [3.694, 5.876, 21.75], [3.722, 6.178, 19.668], [3.696, 7.242, 23.224], [7.219, 6.116, 19.662], [8.944, 10.012, 21.463], [3.695, 4.435, 23.277], [3.657, 0.901, 19.681], [5.445, 10.009, 21.462], [5.272, 1.983, 19.05], [7.328, 2.7, 15.253], [5.553, 4.783, 15.419], [0.194, 1.995, 23.229], [0.156, 2.292, 14.549], [8.786, 7.392, 19.185], [1.944, 3.289, 22.855], [7.165, 1.323, 19.585], [7.193, 9.686, 23.279], [0.191, 9.687, 23.28], [7.186, 8.452, 18.574], [9.379, 6.197, 17.608], [2.04, 7.128, 19.024], [1.943, 8.54, 22.856], [3.695, 9.684, 23.278], [0.195, 4.437, 23.282], [5.31, 6.237, 17.457], [7.195, 1.994, 23.228], [2.047, 0.522, 17.717], [3.694, 1.993, 23.224], [1.944, 4.762, 21.466], [8.944, 2.04, 21.272], [5.445, 8.538, 22.852], [8.943, 8.538, 22.852], [-0.042, 9.164, 14.271], [0.49, 10.523, 15.792], [5.333, 0.612, 17.569], [7.17, 8.824, 13.451], [3.479, 9.864, 13.82], [5.117, 6.888, 15.539], [0.44, 6.607, 15.446], [8.811, 1.889, 14.188], [0.98, 2.841, 17.381], [8.386, 5.587, 15.435], [2.176, 8.357, 14.481], [4.862, 2.945, 14.196], [8.086, 10.418, 14.376], [6.476, 7.249, 14.208], [7.319, 5.325, 13.322], [3.197, 3.245, 15.759], [1.972, 5.459, 17.833], [7.261, 9.943, 16.719]]}, "run_times": ["melt and quench of 2 cells with the learned potential PET-MAD, 64 runs (162 atoms): 2,606 to 8,072 s each on 4 vCPUs (AMD EPYC, Intel Xeon).", "r²SCAN relaxation, 128 runs (162 atoms): 84 to 991 s each on 16 vCPUs (AMD EPYC, Intel Xeon).", "HSE06 single point, 4 runs (162 atoms): 425 to 813 s each on 16 vCPUs (AMD EPYC, Intel Xeon)."]}